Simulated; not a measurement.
{"formula": "Ag4NiF7", "space_group": "P-1", "property": "magnetic moments under pressure", "method": {"name": "r²SCAN+U (U = 2.4 eV on Ni), from cells of slightly less and more volume with the shape and atoms relaxed, at 0 K", "program": "dft", "known_error": "In our tests of r²SCAN on three strongly magnetic metals, the net moment's fall with pressure was within 12% of the measured one in two of them, but three times too small in YFe₂, and in 29 crystals whose d ln m/d ln V was 1 or more, another meta-GGA found no magnetic order in half, and typically differed by a factor of two in the rest."}, "notes": ["The remaining notes are on the crystal's structure and ground state.", "r²SCAN+U can choose the wrong magnetic order, or give one to a crystal that really has none."], "caution": "The crystal's structure or ground state is in some doubt; see the notes after the results.", "structure": {"cell": {"a": 3.868, "b": 5.321, "c": 8.202, "alpha": 74.99, "beta": 80.71, "gamma": 86.68}, "sites": [["Ag", "2i", 0.2637, 0.8289, 0.3873], ["Ag", "2i", 0.4725, 0.4017, 0.18], ["Ni", "1a", 0, 0, 0], ["F", "1d", 0.5, 0, 0], ["F", "2i", 0.0094, 0.365, 0.859], ["F", "2i", 0.092, 0.8951, 0.7765], ["F", "2i", 0.29, 0.2955, 0.477]], "relaxed_in": "r²SCAN+U (U = 2.4 eV on Ni)", "starting_structure": "a calculated one from the Alexandria database"}, "values": {"log_moment_slope_with_log_volume": 0.02, "hydrostatic_bulk_modulus_GPa": 43.6}, "ground_state": {"method": "r²SCAN+U", "program": "dft", "energy_above_hull_meV_per_atom": 39, "magnetic_order": "antiferromagnetic"}, "notes_on_the_results": {"notes": ["With 2% less and more volume (steps of 0.02 in ln V), and the shape and atoms relaxed, in the same magnetic order, the pressure changes by +0.94 and −0.80 GPa, which is a bulk modulus of 43.6 GPa. Each 1% of volume changes a by 0.09%, b by 0.27% and c by 0.95%, and the angles too.", "The integral of the spin density's size, which is 0.17 μB per atom, changes by −0.07% when squeezed and by 0.00% when stretched, so d ln m/d ln V is 0.02.", "The remaining notes are on the crystal's structure and ground state.", "The crystal's relaxation began in space group C2/m with 12 atoms in the primitive cell, and didn't keep that symmetry.", "Against the structure on which the magnetic orders were first compared, the lowest one's relaxation strains the crystal by up to 6.5% and shifts atoms by up to 0.24 Å.", "The ground state's Fermi level lies about 0.2 eV below a gap of about 1.4 eV, with 2 holes between them for every 24 atoms.", "The crystal comes out as a metal with its U, which suits insulators: a U favours moments, and an order of charges or orbitals that would open a gap can be missed."]}, "run_times": {"this_property": ["r²SCAN+U relaxation in a fixed cell, 9 runs (24 atoms, 300 k-points, spin-polarised): from 72 s (2 steps) to 2.8 min (5 steps) on 16 vCPUs (AMD EPYC), summing to 19 min."]}}